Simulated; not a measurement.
{"formula": "YPd2F11", "space_group": "I4/mcm", "property": "effective masses", "method": {"name": "r²SCAN without spin–orbit coupling or phonons, as the bare bands' conductivity masses, averaged over each edge's carriers at 300 K", "program": "The DFT code and BoltzTraP2 26.3.1"}, "notes": ["A carrier's mass is the harmonic mean over directions.", "The distance to the next band is the least at one k-point, among the states within 0.1 eV of the edge.", "Coordinates of k are in the reciprocal axes of the conventional cell.", "The remaining notes are on the crystal's structure and ground state.", "In our tests on compounds of Rh, Ir, Pd, Pt or Au with oxygen or a halogen, the gap in r²SCAN was typically 30 to 50% narrower than HSE06's, which may itself be too wide."], "caution": "Some of these results are doubtful; see the notes after them.", "values": {"electron_mass_mₑ": 1.4, "electron_masses_by_direction_mₑ": {"in the ab plane": 2.0, "along c": 0.94}, "electron_density_of_states_mass_mₑ": 1.5, "effective_density_of_conduction_states_at_300_K_per_cm3": 4.7e+19, "conduction_bottom_at": "zone-boundary point k = (0, 0, 1)", "distance_to_the_next_conduction_band_eV": 0.0, "hole_mass_mₑ": 3.8, "hole_masses_by_direction_mₑ": {"in the ab plane": 2.7, "along c": 20}, "hole_density_of_states_mass_mₑ": 4.4, "effective_density_of_valence_states_at_300_K_per_cm3": 2.3e+20, "valence_top_at": "Γ", "distance_to_the_next_valence_band_eV": 0.09}, "structure": {"cell": {"a": 8.67, "c": 10.155}, "sites": [["Y", "4a", 0, 0, 0.25], ["Pd", "8h", 0.1661, 0.6661, 0], ["F", "4d", 0, 0.5, 0], ["F", "8h", 0.3153, 0.8153, 0], ["F", "32m", 0.0613, 0.2172, 0.3661]], "relaxed_in": "r²SCAN", "starting_structure": "a calculated one from the Alexandria database"}, "ground_state": {"method": "r²SCAN", "program": "dft", "energy_above_hull_meV_per_atom": 52, "magnetic_order": "none"}, "notes_on_the_results": {"notes": ["The gap of these bands, 1.60 eV, is well under HSE06's with spin–orbit coupling, 3.37, so their edges may be other states than the real ones, or have other shapes."], "on_the_method": {"known_error": "We have no test on bands as narrow as its holes', whose masses depend strongly on the functional, and whose real carriers often hop as small polarons."}}, "run_times": {"this_property": ["r²SCAN single point with band energies, 5 runs (28 atoms, 3×3×3 k-mesh): from 7 s (bands at 21 k-points) to 36 s (bands at 320 k-points) on 16 vCPUs (AMD EPYC), summing to 2.0 min.", "BoltzTraP2, band interpolation and Boltzmann transport (28 atoms, 12 bands, 325 irreducible k-points): 8 s on 4 vCPUs (AMD EPYC).", "Together these used 32 vCPU-minutes."]}}